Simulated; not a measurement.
{"formula": "ZnTiN2", "space_group": "Pna2_1", "property": "lattice thermal conductivity", "of": {"temperature_K": 300}, "method": {"name": "the phonons' Boltzmann equation with three-phonon, four-phonon and isotope scattering, and wave-like tunnelling between branches, on forces from r²SCAN", "program": "The DFT code, phono3py 4.13 and FourPhonon 1.3, with our own scripts for the force constants", "known_error": "In our test of r²SCAN near 300 K on 44 crystals that are bonded in three dimensions, it lay typically 13% above single crystals' measured values and 50% above polycrystals', and one in ten was off by a factor of 2."}, "notes": ["The crystal is taken as perfectly ordered, and any mixing of its elements on one kind of site, as in a solid solution, would usually lower the conductivity, and greatly if their masses differ widely.", "The conductivity is a mean over directions, for the perfect lattice as it is at 0 K, whether or not that survives to this temperature.", "The force constants were fitted to the forces in 86 randomly displaced supercells, with Born charges found by perturbation theory with r²SCAN.", "The strongest bonds set the cubic forces' share, which says little of a loosely held atom.", "The carriers' medians are weighted by the heat that each mode carries, and that of the free path needn't be the product of the other two. These medians follow whichever modes still carry the heat, so more scattering can raise them.", "Branches are counted from the lowest at each wavevector.", "The phonons' mesh has 441 wavevectors, and a listed mode's share of the heat is that of all its equivalent wavevectors together. The modes nearest Γ also stand for the longer waves that the mesh misses, so their shares, and those of the lowest frequencies, depend on the mesh.", "Tunnelling between branches is in the conductivity, and is left out of the shares of the heat and of the medians.", "The grains' walls are taken to scatter every phonon. The values by axis within one grain have the bulk crystal's tunnelling.", "Wavevectors q are in the reciprocal axes of the conventional cell.", "The remaining notes are on the crystal's structure and ground state.", "The gap in r²SCAN is typically 20 to 30% too narrow, by our tests."], "caution": "The crystal's structure or ground state is in some doubt; see the notes after the results.", "structure": {"cell": {"a": 5.653, "b": 6.525, "c": 5.189}, "sites": [["Zn", "4a", 0.0867, 0.124, 0], ["Ti", "4a", 0.0835, 0.6258, 0.0008], ["N", "4a", 0.0709, 0.6147, 0.6301], ["N", "4a", 0.0896, 0.1349, 0.6058]], "relaxed_in": "r²SCAN", "starting_structure": "a calculated one from the Materials Project"}, "values": {"conductivity_W_per_m_K": 25, "conductivity_by_axis_W_per_m_K": {"a": 25, "b": 25, "c": 25}, "isotopically_pure_conductivity_W_per_m_K": 26, "conductivity_in_100_nm_grains_W_per_m_K": 9.5, "conductivity_by_axis_within_one_100_nm_grain_W_per_m_K": {"a": 9.1, "b": 8.9, "c": 10}, "frequency_below_which_heat_is_carried_in_100_nm_grains_cm-1": {"50%": 91, "90%": 198}, "percent_of_heat_by_the_lowest_three_branches_in_100_nm_grains": 74, "lattice_thermal_diffusivity_mm2_per_s": 9.8, "isochoric_heat_capacity_MJ_per_m3_K": 2.54, "heat_carriers": {"median_free_path_nm": 180, "median_speed_km_per_s": 3.4, "median_lifetime_ps": 48, "percent_of_heat_capacity_that_carries_half_the_heat": 0.7}, "frequency_below_which_heat_is_carried_cm-1": {"50%": 62, "90%": 117}, "percent_of_heat_by_frequency_cm-1": {"0 to 40": 26, "40 to 60": 18, "60 to 80": 24, "80 to 100": 15, "100 to 120": 8, "120 to 140": 2, "140 to 160": 2, "160 to 180": 1, "over 180": 5}, "percent_of_heat_by_branch": {"1": 33, "2": 37, "3": 20, "4": 2, "5": 1, "6": 1, "7 to 48": 7}, "modes_that_carry_the_most_heat": [{"branch": 3, "at": "q = (0, 1/7, 0)", "equivalent_wavevectors": 2, "frequency_cm-1": 52, "speed_km_per_s": 6.9, "lifetime_ps": 100, "percent_of_heat": 3.3}, {"branch": 2, "at": "q = (1/7, 1/7, 1/9)", "equivalent_wavevectors": 8, "frequency_cm-1": 46, "speed_km_per_s": 3.5, "lifetime_ps": 100, "percent_of_heat": 2.8}, {"branch": 2, "at": "q = (0, 0, 1/9)", "equivalent_wavevectors": 2, "frequency_cm-1": 25, "speed_km_per_s": 3.4, "lifetime_ps": 360, "percent_of_heat": 2.8}, {"branch": 2, "at": "q = (1/7, 0, 0)", "equivalent_wavevectors": 2, "frequency_cm-1": 31, "speed_km_per_s": 3.5, "lifetime_ps": 260, "percent_of_heat": 2.8}, {"branch": 2, "at": "q = (0, 1/7, 1/9)", "equivalent_wavevectors": 4, "frequency_cm-1": 37, "speed_km_per_s": 3.6, "lifetime_ps": 170, "percent_of_heat": 2.5}, {"branch": 1, "at": "q = (0, 1/7, 0)", "equivalent_wavevectors": 2, "frequency_cm-1": 27, "speed_km_per_s": 3.7, "lifetime_ps": 270, "percent_of_heat": 2.5}, {"branch": 3, "at": "q = (1/7, 0, 0)", "equivalent_wavevectors": 2, "frequency_cm-1": 61, "speed_km_per_s": 7.0, "lifetime_ps": 59, "percent_of_heat": 2.4}, {"branch": 2, "at": "q = (1/7, 0, 1/9)", "equivalent_wavevectors": 4, "frequency_cm-1": 39, "speed_km_per_s": 3.5, "lifetime_ps": 140, "percent_of_heat": 2.3}], "heat_capacity_weighted_anharmonic_linewidth_percent_of_frequency": 1.2, "cubic_forces_at_classical_thermal_displacements_percent_of_harmonic": 16, "four_phonon_percent_of_heat_carrying_phonons_scattering": 4, "tunnelling_percent_of_conductivity": 1}, "ground_state": {"method": "r²SCAN", "program": "dft", "energy_above_hull_meV_per_atom": 0, "magnetic_order": "none"}, "notes_on_the_results": {"notes": ["The conductivity would be 4% higher without four-phonon scattering, and unchanged in the relaxation-time approximation.", "Our own correction for the longest sound waves, which phono3py's mesh samples poorly, gives 17% of the conductivity.", "By the fitted force constants, the lowest optical mode at Γ is 124 cm⁻¹, moving the atoms mostly along b, with 73% of its kinetic energy on Zn, 16% on Ti and 12% on N; and the lowest mode of the waves that double the cell, at q = (0, 1/2, 0), is 87 cm⁻¹, with 58% of its kinetic energy on Zn, 26% on Ti and 16% on N.", "A separate calculation of its harmonic spectrum, by frozen waves, found no imaginary mode at its own wavevectors.", "The remaining notes are on the crystal's structure and ground state.", "Only estimates put some other structures of this formula higher, so one may still be lower. They rest partly on a stored DFT result in the DFT code's r²SCAN, and partly on a structure that a learned potential relaxed, and DFT didn't."]}, "run_times": {"this_property": ["Drawing of randomly displaced supercells: 2 s on 4 vCPUs (AMD EPYC).", "r²SCAN single point, 62 runs: from 9 s (80 atoms, 4 k-points) to 28 s (80 atoms, 6 k-points) on 16 vCPUs (AMD EPYC), summing to 15 min.", "r²SCAN single point, 28 runs: from 13 s (48 atoms, 4 k-points) to 24 s (80 atoms, 3 k-points) on 4 vCPUs (AMD EPYC), summing to 8.6 min.", "r²SCAN DFPT permittivity and Born charges with their ground state (16 atoms, 48 k-points, further k-points of its own for the field's response): 13 s on 16 vCPUs (AMD EPYC).", "phono3py and FourPhonon, phonon Boltzmann transport with three-phonon scattering and randomly sampled four-phonon processes, after a fit of force constants to given forces (16 atoms, 441 three-phonon q-points): 4.8 min on 16 vCPUs (AMD EPYC).", "Together these used 5.9 vCPU-hours."]}}